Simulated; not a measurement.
{"formula": "W2Ni21B6", "space_group": "Fm-3m", "property": "plasma frequency and Fermi velocity", "method": {"name": "r²SCAN", "program": "The DFT code and BoltzTraP2 26.3.1", "known_error": "In our tests on 28 metals, its plasma frequencies missed the measured ones by 13% in the median and were mostly too high, most of all in the magnets Fe and FeSn, at 1.7 and 2.6 times the measured."}, "notes": ["BoltzTraP2 interpolated the bands from 455 irreducible k-points. The sums over the Fermi surface are at 300 K, without spin–orbit coupling. The plasma frequency is Drude's, unscreened. All electrons are taken to have one mean free path λ, which isn't calculated. Correlations that make electrons heavier are left out."], "values": {"plasma_frequency_eV": 2.19, "rms_fermi_velocity_1e5_m_per_s": 1.87, "resistivity_times_mean_free_path_1e-16_ohm_m2": 21.0}, "structure": {"cell": {"a": 10.388}, "sites": [["W", "8c", 0.25, 0.25, 0.25], ["Ni", "4a", 0, 0, 0], ["Ni", "32f", 0.3831, 0.3831, 0.3831], ["Ni", "48h", 0, 0.1706, 0.1706], ["B", "24e", 0.2673, 0, 0]], "relaxed_in": "r²SCAN", "starting_structure": "a calculated one from the Alexandria database"}, "ground_state": {"method": "r²SCAN", "program": "dft", "energy_above_hull_meV_per_atom": 0, "magnetic_order": "none"}, "notes_on_the_results": {"notes": ["On their own k-mesh, these sums have 0.51 states per eV and atom at the Fermi level."]}, "run_times": {"this_property": ["r²SCAN single point with band energies, 10 runs (29 atoms, 6×6×6 k-mesh): from 10 s (bands at 35 k-points) to 2.9 min (bands at 320 k-points) on 16 vCPUs, summing to 15 min.", "BoltzTraP2, band interpolation and Boltzmann transport, 5 runs (29 atoms): from 5 s (13 bands, 20 irreducible k-points) to 14 s (13 bands, 455 irreducible k-points) on 4 vCPUs (AMD EPYC), summing to 39 s.", "Together these used 4.0 vCPU-hours."]}}